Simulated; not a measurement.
{"formula": "AuGeTeO6", "space_group": "C2/c", "property": "Mössbauer parameters", "of": {"nucleus": "197Au"}, "method": {"name": "r²SCAN", "program": "dft", "known_error": "Those of linear gold(I) were 11 to 38% too small, and those of square-planar gold(III) up to 1.9 mm/s off, most of all where the measured one is near zero. These runs use the DFT code's usual PAW data, as the ground state did."}, "notes": ["The hyperfine field rests on the calculated magnetic order, leaves out its orbital and dipolar parts, which can be as large, and isn't given as a value. It has hardly been tested at this nucleus, and may be several times off.", "Spin–orbit coupling is left out, which can move the gradients at and beside Au and Te. In our tests it moved some heavy elements' by next to nothing, and Bi's in Bi₂Se₃ by over half.", "The gradients are those of the magnetic state, whose order, uneven filling of the orbitals or slight distortion can give a site a gradient or an asymmetry that the structure's symmetry forbids.", "Where the asymmetry is near 1, the signs and Vzz's axis say little.", "The line was fitted to shifts from −1.47 to +2.45 mm/s, so one outside that range may be further off.", "The remaining notes are on the crystal's structure and ground state.", "r²SCAN can choose the wrong magnetic order, or give one to a crystal that really has none."], "caution": "The crystal's structure or ground state is in some doubt; see the notes after the results.", "values": {"sites": {"Au": {"isomer_shift_mm_per_s": null, "quadrupole_splitting_mm_per_s": 1.5, "Vzz_1e21_V_per_m2": 12.3, "asymmetry": 0.96, "Vzz_axis": "at 81° to its shortest bond (to O)", "contact_hyperfine_field_T": null}}}, "structure": {"cell": {"a": 5.017, "b": 8.961, "c": 9.847, "beta": 92.8}, "sites": [["Au", "4a", 0, 0, 0], ["Ge", "4e", 0, 0.2886, 0.25], ["Te", "4e", 0, 0.6208, 0.25], ["O", "8f", 0.1426, 0.4538, 0.3558], ["O", "8f", 0.1904, 0.1426, 0.3625], ["O", "8f", 0.2044, 0.2357, 0.8528]], "relaxed_in": "r²SCAN", "starting_structure": "a calculated one from the Alexandria database"}, "ground_state": {"method": "r²SCAN", "program": "dft", "energy_above_hull_meV_per_atom": 72, "magnetic_order": "antiferromagnetic"}, "notes_on_the_results": {"notes": ["The parameters are for atoms at rest. Velocities are for the γ ray of 77.3 keV. The splitting has the sign of eQVzz, for the ground level's tabulated quadrupole moment Q of +547 mb (Stone, IAEA, INDC(NDS)-0833, 2021).", "At Au the isomer shift comes out as −4.60 mm/s.", "At Au the calculation gives a contact hyperfine field of size 78.3 T.", "By Löwdin's projections in the DFT code, Au's d orbitals hold 9.30 electrons, and dxy + dx²−y² − (dxz + dyz)/2 − dz² is +0.15, with z along the axis of Vzz. These counts move charge from anions to cations, so they compare only between sites with like neighbours, and to about 0.03 electron. A positive imbalance makes Vzz more positive, but uneven p orbitals, which aren't counted, often outweigh it.", "The isomer shift is against a source in Pt, from the density at the nucleus by a straight line that is fitted to the measured shifts of 12 sites. It misses those by nearly a fifth of their range, so the shift isn't given as a value.", "The remaining notes are on the crystal's structure and ground state.", "The crystal's relaxation began in space group P-31c with 18 atoms in the primitive cell, and didn't keep that symmetry.", "Against the structure on which the magnetic orders were first compared, the lowest one's relaxation strains the crystal by up to 3.0% and shifts atoms by up to 0.46 Å.", "Without a U, the gap in r²SCAN of a compound with moments on an open d shell can be several times too narrow."]}, "run_times": {"this_property": ["r²SCAN single point with electric field gradients (36 atoms, 384 k-points, spin-polarised): 6.4 min on 16 vCPUs (Intel Xeon).", "r²SCAN single point (36 atoms, 384 k-points, spin-polarised): 4.3 min on 16 vCPUs (AMD EPYC).", "Together these used 2.9 vCPU-hours."]}}